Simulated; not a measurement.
{"material": "amorphous Al₀.₉Sn₀.₁O₁.₅₅ on 4H-SiC", "family": "amorphous insulators on GaN and silicon carbide", "design": {"channel": "4H-SiC", "host": "Al", "guest": "Sn", "share": 0.1, "nitrogen": 0}, "what": "one periodic stack of amorphous Al₀.₉Sn₀.₁O₁.₅₅ and 4H-SiC(0001), with two interfaces", "formula": "Al40Sn4C120H24O80Si120", "method": "Quenched from the melt with the learned potential PET-MAD, and partly relaxed in r²SCAN with the channel's inner planes held. The barriers use this stack's line-up, HSE06 edges for the channel, and dielectric-dependent PBE0 edges for the vibrating glass. The channel is two mirrored halves, whose backs are capped with hydrogen and face each other across a gap.", "check_against_measurements": {"summary": "Barriers for holes were compared with 18 photoemission values from three groups, mostly of simple oxides on GaN. A change of insulator within one group's values was 0.63 eV off, against 1.03 eV for predicting no change, but among the metal oxides alone it was hardly better than predicting no change. Barriers for electrons failed the same check (1.6 eV off, no better than no change), and oxynitrides, the interface's own dipole and the other properties are unchecked.", "properties": {"barrier for holes": {"bar": "missed, with an error in a change of 0.63 eV, where 0.5 was allowed and predicting no change gives 1.03", "least_change_taken_as_resolved": "0.65 eV"}}, "failed": {"barrier for electrons": "an error in a change of 1.63 eV, against a bar of 0.50 and 1.60 for predicting no change"}}, "known_limit": "Against 12 measured cases on GaN and SiC, ten of this method's conduction edges were within about 0.8 eV, as often high as low. MgO's was about 3 eV too low, and that of an oxide of Al and Ti 1.5 eV too high. So a change in the barrier for electrons between insulators was no better than predicting none.", "caveats": ["By our own rule, a cell is partly crystallised if its cations' strongest Bragg peak is over half a perfect crystal's. Glassy ones have 0.15 to 0.4 of it, and some lie between.", "The hybrid's gaps of these glasses can miss those of real films by about 2 eV either way. Silica's is 9.9 eV against a measured 8.9 (Afanas'ev and Stesmans, 2000), and MgO's barriers on GaN are 2.3 eV for holes and 0.1 for electrons, against a measured 1.2 and 2.8 (Supardan and colleagues, 2019)."], "against_photoemission": "This very pair wasn't compared. In the check's Al₂O₃ on 4H-SiC, the insulator's conduction edge over the channel's valence edge is 0.82 eV below one group's measured value, and the barrier for holes is 0.71 eV above one group's measured value. This design may miss by another amount.", "quench_ps": 13.8, "partly_crystallised": false, "strongest_bragg_peak_of_the_cations": 0.238, "barriers_ev": {"electrons": null, "holes": null}, "r2scan_gap_at_one_k_point_ev": 0.037, "largest_force_left_ev_angstrom": 0.305, "structure_from_learned_potential": {"lattice_angstrom": [[9.228, 5.328, 0.0], [-9.228, 5.328, 0.0], [0.0, 0.0, 44.662]], "sites_fractional": [["Si", 0.004, 0.5002, 0.6141], ["Si", 0.1687, 0.8322, 0.6142], ["Si", 0.9945, 0.0017, 0.6145], ["Si", 0.1623, 0.3321, 0.6152], ["Si", 0.3362, 0.6669, 0.6146], ["Si", 0.3316, 0.1619, 0.6133], ["Si", 0.497, 0.4939, 0.615], ["Si", 0.6654, 0.8349, 0.6148], ["Si", 0.4999, 0.0017, 0.615], ["Si", 0.6702, 0.3361, 0.6149], ["Si", 0.8377, 0.6692, 0.6139], ["Si", 0.8343, 0.1699, 0.6143], ["C", 0.1689, 0.667, 0.5995], ["C", 0.3329, 0.9979, 0.5991], ["C", 0.1661, 0.1666, 0.6], ["C", 0.333, 0.4989, 0.6001], ["C", 0.4999, 0.8343, 0.5997], ["C", 0.5001, 0.3307, 0.5994], ["C", 0.6656, 0.6654, 0.6009], ["C", 0.8292, 0.0002, 0.5989], ["C", 0.6659, 0.1674, 0.6], ["C", 0.8367, 0.5015, 0.5996], ["C", 0.0034, 0.8368, 0.5997], ["C", 0.9995, 0.334, 0.5986], ["Si", 0.167, 0.6665, 0.5576], ["Si", 0.3332, 0.9995, 0.5574], ["Si", 0.1663, 0.1668, 0.5579], ["Si", 0.3331, 0.4997, 0.5581], ["Si", 0.5001, 0.8337, 0.5578], ["Si", 0.5001, 0.3329, 0.5577], ["Si", 0.6661, 0.6664, 0.5583], ["Si", 0.8323, 0.0, 0.5576], ["Si", 0.6664, 0.1667, 0.558], ["Si", 0.8339, 0.4999, 0.5578], ["Si", 0.0009, 0.8343, 0.5578], ["Si", 0.9998, 0.3334, 0.5574], ["C", 0.1667, 0.5, 0.5432], ["C", 0.3333, 0.8333, 0.5432], ["C", 0.1667, 1.0, 0.5432], ["C", 0.3333, 0.3333, 0.5432], ["C", 0.5, 0.6667, 0.5432], ["C", 0.5, 0.1667, 0.5432], ["C", 0.6667, 0.5, 0.5432], ["C", 0.8333, 0.8333, 0.5432], ["C", 0.6667, 1.0, 0.5432], ["C", 0.8333, 0.3333, 0.5432], ["C", 0.0, 0.6667, 0.5432], ["C", 0.0, 0.1667, 0.5432], ["Si", 0.1667, 0.5, 0.5008], ["Si", 0.3333, 0.8333, 0.5008], ["Si", 0.1667, 1.0, 0.5008], ["Si", 0.3333, 0.3333, 0.5008], ["Si", 0.5, 0.6667, 0.5008], ["Si", 0.5, 0.1667, 0.5008], ["Si", 0.6667, 0.5, 0.5008], ["Si", 0.8333, 0.8333, 0.5008], ["Si", 0.6667, 1.0, 0.5008], ["Si", 0.8333, 0.3333, 0.5008], ["Si", 0.0, 0.6667, 0.5008], ["Si", 0.0, 0.1667, 0.5008], ["C", 0.1667, 0.6667, 0.4867], ["C", 0.3333, 0.0, 0.4867], ["C", 0.1667, 0.1667, 0.4867], ["C", 0.3333, 0.5, 0.4867], ["C", 0.5, 0.8333, 0.4867], ["C", 0.5, 0.3333, 0.4867], ["C", 0.6667, 0.6667, 0.4867], ["C", 0.8333, 0.0, 0.4867], ["C", 0.6667, 0.1667, 0.4867], ["C", 0.8333, 0.5, 0.4867], ["C", 0.0, 0.8333, 0.4867], ["C", 0.0, 0.3333, 0.4867], ["Si", 0.1667, 0.6667, 0.4444], ["Si", 0.3333, 0.0, 0.4444], ["Si", 0.1667, 0.1667, 0.4444], ["Si", 0.3333, 0.5, 0.4444], ["Si", 0.5, 0.8333, 0.4444], ["Si", 0.5, 0.3333, 0.4444], ["Si", 0.6667, 0.6667, 0.4444], ["Si", 0.8333, 0.0, 0.4444], ["Si", 0.6667, 0.1667, 0.4444], ["Si", 0.8333, 0.5, 0.4444], ["Si", 0.0, 0.8333, 0.4444], ["Si", 0.0, 0.3333, 0.4444], ["C", 1.0, 0.5, 0.4305], ["C", 0.1667, 0.8333, 0.4305], ["C", 0.0, 0.0, 0.4305], ["C", 0.1667, 0.3333, 0.4305], ["C", 0.3333, 0.6667, 0.4305], ["C", 0.3333, 0.1667, 0.4305], ["C", 0.5, 0.5, 0.4305], ["C", 0.6667, 0.8333, 0.4305], ["C", 0.5, 1.0, 0.4305], ["C", 0.6667, 0.3333, 0.4305], ["C", 0.8333, 0.6667, 0.4305], ["C", 0.8333, 0.1667, 0.4305], ["Si", 1.0, 0.5, 0.3881], ["Si", 0.1667, 0.8333, 0.3881], ["Si", 0.0, 0.0, 0.3881], ["Si", 0.1667, 0.3333, 0.3881], ["Si", 0.3333, 0.6667, 0.3881], ["Si", 0.3333, 0.1667, 0.3881], ["Si", 0.5, 0.5, 0.3881], ["Si", 0.6667, 0.8333, 0.3881], ["Si", 0.5, 1.0, 0.3881], ["Si", 0.6667, 0.3333, 0.3881], ["Si", 0.8333, 0.6667, 0.3881], ["Si", 0.8333, 0.1667, 0.3881], ["C", 0.1667, 0.6667, 0.374], ["C", 0.3333, 0.0, 0.374], ["C", 0.1667, 0.1667, 0.374], ["C", 0.3333, 0.5, 0.374], ["C", 0.5, 0.8333, 0.374], ["C", 0.5, 0.3333, 0.374], ["C", 0.6667, 0.6667, 0.374], ["C", 0.8333, 0.0, 0.374], ["C", 0.6667, 0.1667, 0.374], ["C", 0.8333, 0.5, 0.374], ["C", 0.0, 0.8333, 0.374], ["C", 0.0, 0.3333, 0.374], ["H", 0.1667, 0.6667, 0.35], ["H", 0.3333, 0.0, 0.35], ["H", 0.1667, 0.1667, 0.35], ["H", 0.3333, 0.5, 0.35], ["H", 0.5, 0.8333, 0.35], ["H", 0.5, 0.3333, 0.35], ["H", 0.6667, 0.6667, 0.35], ["H", 0.8333, 0.0, 0.35], ["H", 0.6667, 0.1667, 0.35], ["H", 0.8333, 0.5, 0.35], ["H", 0.0, 0.8333, 0.35], ["H", 0.0, 0.3333, 0.35], ["Si", 0.9998, 0.5128, 0.9967], ["Si", 0.1738, 0.8404, 0.0004], ["Si", 0.9998, 0.0052, 0.998], ["Si", 0.1647, 0.336, 0.0003], ["Si", 0.3341, 0.6705, 0.0008], ["Si", 0.3319, 0.172, 0.0009], ["Si", 0.4958, 0.5067, 0.9977], ["Si", 0.6725, 0.8379, 0.9974], ["Si", 0.503, 0.0099, 0.0009], ["Si", 0.671, 0.339, 0.9991], ["Si", 0.834, 0.6697, 0.0002], ["Si", 0.8288, 0.1703, 0.9984], ["C", 0.1675, 0.6712, 0.0145], ["C", 0.3353, 0.0067, 0.0156], ["C", 0.1637, 0.1693, 0.0146], ["C", 0.3308, 0.5028, 0.015], ["C", 0.5039, 0.8387, 0.0129], ["C", 0.5013, 0.3401, 0.0129], ["C", 0.6661, 0.6697, 0.0136], ["C", 0.835, 0.005, 0.0135], ["C", 0.6677, 0.1724, 0.0156], ["C", 0.835, 0.5052, 0.0145], ["C", 0.0031, 0.8397, 0.0133], ["C", 0.9984, 0.3407, 0.0121], ["Si", 0.1661, 0.6667, 0.0561], ["Si", 0.3338, 0.0011, 0.0567], ["Si", 0.1654, 0.1665, 0.0563], ["Si", 0.333, 0.5002, 0.0563], ["Si", 0.5014, 0.8344, 0.0555], ["Si", 0.5007, 0.335, 0.0554], ["Si", 0.6661, 0.6669, 0.0555], ["Si", 0.8336, 0.0007, 0.0554], ["Si", 0.667, 0.1677, 0.0565], ["Si", 0.8339, 0.5005, 0.0559], ["Si", 0.0006, 0.8348, 0.0556], ["Si", 0.9993, 0.3352, 0.055], ["C", 0.1667, 0.5, 0.0703], ["C", 0.3333, 0.8333, 0.0703], ["C", 0.1667, 1.0, 0.0703], ["C", 0.3333, 0.3333, 0.0703], ["C", 0.5, 0.6667, 0.0703], ["C", 0.5, 0.1667, 0.0703], ["C", 0.6667, 0.5, 0.0703], ["C", 0.8333, 0.8333, 0.0703], ["C", 0.6667, 1.0, 0.0703], ["C", 0.8333, 0.3333, 0.0703], ["C", 0.0, 0.6667, 0.0703], ["C", 0.0, 0.1667, 0.0703], ["Si", 0.1667, 0.5, 0.1128], ["Si", 0.3333, 0.8333, 0.1128], ["Si", 0.1667, 1.0, 0.1128], ["Si", 0.3333, 0.3333, 0.1128], ["Si", 0.5, 0.6667, 0.1128], ["Si", 0.5, 0.1667, 0.1128], ["Si", 0.6667, 0.5, 0.1128], ["Si", 0.8333, 0.8333, 0.1128], ["Si", 0.6667, 1.0, 0.1128], ["Si", 0.8333, 0.3333, 0.1128], ["Si", 0.0, 0.6667, 0.1128], ["Si", 0.0, 0.1667, 0.1128], ["C", 0.1667, 0.6667, 0.1269], ["C", 0.3333, 0.0, 0.1269], ["C", 0.1667, 0.1667, 0.1269], ["C", 0.3333, 0.5, 0.1269], ["C", 0.5, 0.8333, 0.1269], ["C", 0.5, 0.3333, 0.1269], ["C", 0.6667, 0.6667, 0.1269], ["C", 0.8333, 0.0, 0.1269], ["C", 0.6667, 0.1667, 0.1269], ["C", 0.8333, 0.5, 0.1269], ["C", 0.0, 0.8333, 0.1269], ["C", 0.0, 0.3333, 0.1269], ["Si", 0.1667, 0.6667, 0.1691], ["Si", 0.3333, 0.0, 0.1691], ["Si", 0.1667, 0.1667, 0.1691], ["Si", 0.3333, 0.5, 0.1691], ["Si", 0.5, 0.8333, 0.1691], ["Si", 0.5, 0.3333, 0.1691], ["Si", 0.6667, 0.6667, 0.1691], ["Si", 0.8333, 0.0, 0.1691], ["Si", 0.6667, 0.1667, 0.1691], ["Si", 0.8333, 0.5, 0.1691], ["Si", 0.0, 0.8333, 0.1691], ["Si", 0.0, 0.3333, 0.1691], ["C", 1.0, 0.5, 0.1831], ["C", 0.1667, 0.8333, 0.1831], ["C", 0.0, 0.0, 0.1831], ["C", 0.1667, 0.3333, 0.1831], ["C", 0.3333, 0.6667, 0.1831], ["C", 0.3333, 0.1667, 0.1831], ["C", 0.5, 0.5, 0.1831], ["C", 0.6667, 0.8333, 0.1831], ["C", 0.5, 1.0, 0.1831], ["C", 0.6667, 0.3333, 0.1831], ["C", 0.8333, 0.6667, 0.1831], ["C", 0.8333, 0.1667, 0.1831], ["Si", 1.0, 0.5, 0.2255], ["Si", 0.1667, 0.8333, 0.2255], ["Si", 0.0, 0.0, 0.2255], ["Si", 0.1667, 0.3333, 0.2255], ["Si", 0.3333, 0.6667, 0.2255], ["Si", 0.3333, 0.1667, 0.2255], ["Si", 0.5, 0.5, 0.2255], ["Si", 0.6667, 0.8333, 0.2255], ["Si", 0.5, 1.0, 0.2255], ["Si", 0.6667, 0.3333, 0.2255], ["Si", 0.8333, 0.6667, 0.2255], ["Si", 0.8333, 0.1667, 0.2255], ["C", 0.1667, 0.6667, 0.2396], ["C", 0.3333, 0.0, 0.2396], ["C", 0.1667, 0.1667, 0.2396], ["C", 0.3333, 0.5, 0.2396], ["C", 0.5, 0.8333, 0.2396], ["C", 0.5, 0.3333, 0.2396], ["C", 0.6667, 0.6667, 0.2396], ["C", 0.8333, 0.0, 0.2396], ["C", 0.6667, 0.1667, 0.2396], ["C", 0.8333, 0.5, 0.2396], ["C", 0.0, 0.8333, 0.2396], ["C", 0.0, 0.3333, 0.2396], ["H", 0.1667, 0.6667, 0.2636], ["H", 0.3333, 0.0, 0.2636], ["H", 0.1667, 0.1667, 0.2636], ["H", 0.3333, 0.5, 0.2636], ["H", 0.5, 0.8333, 0.2636], ["H", 0.5, 0.3333, 0.2636], ["H", 0.6667, 0.6667, 0.2636], ["H", 0.8333, 0.0, 0.2636], ["H", 0.6667, 0.1667, 0.2636], ["H", 0.8333, 0.5, 0.2636], ["H", 0.0, 0.8333, 0.2636], ["H", 0.0, 0.3333, 0.2636], ["Al", 0.3086, 0.4873, 0.9421], ["Al", 0.4629, 0.6873, 0.7858], ["O", 0.1567, 0.7519, 0.8297], ["O", 0.4806, 0.4662, 0.6507], ["O", 0.0893, 0.711, 0.9123], ["O", 0.5171, 0.2805, 0.6986], ["O", 0.8985, 0.0059, 0.7475], ["Sn", 0.2749, 0.8746, 0.7446], ["O", 0.5033, 0.0342, 0.9652], ["O", 0.4785, 0.624, 0.7039], ["Al", 0.7231, 0.6809, 0.8261], ["Al", 0.8359, 0.8634, 0.9376], ["O", 0.5997, 0.2973, 0.8638], ["O", 0.5102, 0.1738, 0.9219], ["O", 0.7247, 0.7258, 0.7471], ["O", 0.3445, 0.2893, 0.7959], ["O", 0.7102, 0.997, 0.8082], ["O", 0.3257, 0.6614, 0.9643], ["O", 0.6789, 0.3489, 0.6504], ["Al", 0.1666, 0.1752, 0.937], ["O", 0.8377, 0.5191, 0.7563], ["Al", 0.1875, 0.9032, 0.8955], ["O", 0.0424, 0.197, 0.9076], ["O", 0.3195, 0.0031, 0.8656], ["O", 0.0848, 0.3244, 0.7484], ["O", 0.8222, 0.9347, 0.9006], ["Al", 0.952, 0.3591, 0.8329], ["O", 0.2908, 0.2915, 0.7021], ["O", 0.1164, 0.4671, 0.8102], ["Al", 0.1835, 0.9193, 0.8375], ["Al", 0.029, 0.9695, 0.7315], ["O", 0.8552, 0.6782, 0.649], ["O", 0.0279, 0.5044, 0.6504], ["O", 0.144, 0.3272, 0.6505], ["O", 0.7405, 0.6181, 0.8618], ["O", 0.3233, 0.5415, 0.7657], ["Al", 0.7975, 0.4546, 0.797], ["O", 0.3391, 0.8937, 0.9167], ["O", 0.3083, 0.3517, 0.9176], ["O", 0.0057, 0.5505, 0.961], ["Al", 0.0612, 0.5388, 0.8972], ["O", 0.2437, 0.0324, 0.8061], ["O", 0.3101, 0.1584, 0.9651], ["O", 0.1852, 0.8263, 0.6509], ["O", 0.433, 0.135, 0.7557], ["Al", 0.8623, 0.6955, 0.7631], ["O", 0.6579, 0.8415, 0.6513], ["O", 0.4871, 0.4436, 0.7442], ["Al", 0.613, 0.5898, 0.7213], ["O", 0.5584, 0.6069, 0.8038], ["O", 0.6761, 0.9059, 0.7026], ["O", 0.9004, 0.184, 0.8534], ["Al", 0.3352, 0.9615, 0.6739], ["O", 0.3428, 0.6748, 0.6511], ["O", 0.9684, 0.0027, 0.6492], ["Sn", 0.2872, 0.4563, 0.7217], ["O", 0.1712, 0.3281, 0.9639], ["Al", 0.9091, 0.6185, 0.9331], ["Al", 0.9064, 0.7167, 0.6855], ["Al", 0.5329, 0.9301, 0.8251], ["O", 0.2002, 0.041, 0.919], ["O", 0.1503, 0.4901, 0.6967], ["Al", 0.237, 0.7284, 0.9383], ["O", 0.8691, 0.4822, 0.9016], ["O", 0.74, 0.5624, 0.7006], ["O", 0.4884, 0.0012, 0.6511], ["Al", 0.8451, 0.9867, 0.6784], ["O", 0.9492, 0.1656, 0.6975], ["O", 0.5461, 0.8336, 0.7632], ["Al", 0.3597, 0.1892, 0.7264], ["Sn", 0.2121, 0.3009, 0.8765], ["O", 0.6042, 0.3599, 0.7958], ["O", 0.1054, 0.4967, 0.8623], ["O", 0.8421, 0.6768, 0.9644], ["O", 0.7417, 0.1111, 0.7486], ["O", 0.3989, 0.7372, 0.8185], ["Al", 0.1783, 0.6538, 0.6755], ["Al", 0.1338, 0.4724, 0.7719], ["O", 0.731, 0.1574, 0.9068], ["Al", 0.7035, 0.3788, 0.6889], ["Al", 0.5005, 0.4391, 0.7835], ["Al", 0.2087, 0.6284, 0.8321], ["O", 0.5642, 0.9629, 0.8623], ["O", 0.4691, 0.5165, 0.9628], ["Al", 0.507, 0.7861, 0.6812], ["O", 0.8616, 0.4615, 0.8368], ["O", 0.6904, 0.3402, 0.9637], ["Al", 0.9975, 0.3257, 0.6734], ["O", 0.844, 0.1855, 0.6501], ["O", 0.1823, 0.1214, 0.7482], ["Al", 0.174, 0.1379, 0.7879], ["O", 0.8088, 0.8602, 0.841], ["O", 0.2743, 0.0122, 0.7063], ["O", 0.8288, 0.648, 0.8013], ["O", 0.2112, 0.5579, 0.9186], ["Al", 0.921, 0.176, 0.7357], ["O", 0.84, 0.3023, 0.7964], ["O", 0.0259, 0.1166, 0.8067], ["Al", 0.6669, 0.1844, 0.9427], ["Al", 0.8701, 0.0377, 0.8269], ["Al", 0.6984, 0.1288, 0.785], ["Al", 0.3521, 0.0393, 0.9415], ["Al", 0.4061, 0.3082, 0.672], ["O", 0.2067, 0.8506, 0.9647], ["Al", 0.7576, 0.4601, 0.8682], ["O", 0.05, 0.8817, 0.867], ["O", 0.0371, 0.6715, 0.6986], ["O", 0.8043, 0.1635, 0.9632], ["Al", 0.4367, 0.1695, 0.7943], ["Sn", 0.5313, 0.1074, 0.882], ["O", 0.9978, 0.0102, 0.9606], ["Al", 0.9625, 0.5289, 0.7267], ["O", 0.6949, 0.8399, 0.9618], ["O", 0.8582, 0.3744, 0.7029], ["O", 0.0321, 0.8286, 0.7513], ["O", 0.3324, 0.148, 0.6499], ["Al", 0.7042, 0.9057, 0.7422], ["O", 0.3496, 0.8125, 0.6944], ["O", 0.9275, 0.8826, 0.6984], ["O", 0.5278, 0.0724, 0.8046], ["Al", 0.8619, 0.8101, 0.8775], ["O", 0.1064, 0.5921, 0.7519], ["O", 0.8617, 0.7404, 0.9143], ["Al", 0.8599, 0.115, 0.8935]]}, "structure_after_r2scan": {"lattice_angstrom": [[9.228, 5.328, 0.0], [-9.228, 5.328, 0.0], [0.0, 0.0, 44.662]], "sites_fractional": [["Si", 0.0038, 0.4972, 0.6136], ["Si", 0.1663, 0.8272, 0.6127], ["Si", 0.9953, 0.9987, 0.6144], ["Si", 0.1622, 0.3298, 0.6154], ["Si", 0.3371, 0.6649, 0.6139], ["Si", 0.332, 0.1589, 0.6126], ["Si", 0.4959, 0.49, 0.6153], ["Si", 0.6676, 0.832, 0.6138], ["Si", 0.5006, 0.9962, 0.6143], ["Si", 0.6679, 0.3322, 0.6149], ["Si", 0.8377, 0.6659, 0.6139], ["Si", 0.8334, 0.1653, 0.6135], ["C", 0.1685, 0.663, 0.5993], ["C", 0.3329, 0.9942, 0.5992], ["C", 0.1663, 0.1642, 0.6006], ["C", 0.3323, 0.4962, 0.6007], ["C", 0.5006, 0.8307, 0.5996], ["C", 0.4992, 0.3276, 0.5995], ["C", 0.665, 0.6611, 0.6013], ["C", 0.8302, 0.9975, 0.5988], ["C", 0.6648, 0.164, 0.6004], ["C", 0.8351, 0.4971, 0.6001], ["C", 0.002, 0.8334, 0.5997], ["C", 0.9983, 0.3303, 0.5988], ["Si", 0.1673, 0.666, 0.5572], ["Si", 0.3335, 0.9992, 0.5572], ["Si", 0.1666, 0.1666, 0.5579], ["Si", 0.3332, 0.4994, 0.558], ["Si", 0.5005, 0.8333, 0.5575], ["Si", 0.5002, 0.3327, 0.5575], ["Si", 0.6663, 0.6657, 0.5582], ["Si", 0.8329, 0.9999, 0.5573], ["Si", 0.6665, 0.1665, 0.5578], ["Si", 0.8338, 0.4992, 0.5577], ["Si", 0.0009, 0.8341, 0.5576], ["Si", 0.0001, 0.3332, 0.5573], ["C", 0.1667, 0.5, 0.5432], ["C", 0.3333, 0.8333, 0.5432], ["C", 0.1667, 1.0, 0.5432], ["C", 0.3333, 0.3333, 0.5432], ["C", 0.5, 0.6667, 0.5432], ["C", 0.5, 0.1667, 0.5432], ["C", 0.6667, 0.5, 0.5432], ["C", 0.8333, 0.8333, 0.5432], ["C", 0.6667, 1.0, 0.5432], ["C", 0.8333, 0.3333, 0.5432], ["C", 0.0, 0.6667, 0.5432], ["C", 0.0, 0.1667, 0.5432], ["Si", 0.1667, 0.5, 0.5008], ["Si", 0.3333, 0.8333, 0.5008], ["Si", 0.1667, 1.0, 0.5008], ["Si", 0.3333, 0.3333, 0.5008], ["Si", 0.5, 0.6667, 0.5008], ["Si", 0.5, 0.1667, 0.5008], ["Si", 0.6667, 0.5, 0.5008], ["Si", 0.8333, 0.8333, 0.5008], ["Si", 0.6667, 1.0, 0.5008], ["Si", 0.8333, 0.3333, 0.5008], ["Si", 0.0, 0.6667, 0.5008], ["Si", 0.0, 0.1667, 0.5008], ["C", 0.1667, 0.6667, 0.4867], ["C", 0.3333, 0.0, 0.4867], ["C", 0.1667, 0.1667, 0.4867], ["C", 0.3333, 0.5, 0.4867], ["C", 0.5, 0.8333, 0.4867], ["C", 0.5, 0.3333, 0.4867], ["C", 0.6667, 0.6667, 0.4867], ["C", 0.8333, 0.0, 0.4867], ["C", 0.6667, 0.1667, 0.4867], ["C", 0.8333, 0.5, 0.4867], ["C", 0.0, 0.8333, 0.4867], ["C", 0.0, 0.3333, 0.4867], ["Si", 0.1667, 0.6667, 0.4444], ["Si", 0.3333, 0.0, 0.4444], ["Si", 0.1667, 0.1667, 0.4444], ["Si", 0.3333, 0.5, 0.4444], ["Si", 0.5, 0.8333, 0.4444], ["Si", 0.5, 0.3333, 0.4444], ["Si", 0.6667, 0.6667, 0.4444], ["Si", 0.8333, 0.0, 0.4444], ["Si", 0.6667, 0.1667, 0.4444], ["Si", 0.8333, 0.5, 0.4444], ["Si", 0.0, 0.8333, 0.4444], ["Si", 0.0, 0.3333, 0.4444], ["C", 1.0, 0.5, 0.4305], ["C", 0.1667, 0.8333, 0.4305], ["C", 0.0, 0.0, 0.4305], ["C", 0.1667, 0.3333, 0.4305], ["C", 0.3333, 0.6667, 0.4305], ["C", 0.3333, 0.1667, 0.4305], ["C", 0.5, 0.5, 0.4305], ["C", 0.6667, 0.8333, 0.4305], ["C", 0.5, 1.0, 0.4305], ["C", 0.6667, 0.3333, 0.4305], ["C", 0.8333, 0.6667, 0.4305], ["C", 0.8333, 0.1667, 0.4305], ["Si", 1.0, 0.5, 0.3881], ["Si", 0.1667, 0.8333, 0.3881], ["Si", 0.0, 0.0, 0.3881], ["Si", 0.1667, 0.3333, 0.3881], ["Si", 0.3333, 0.6667, 0.3881], ["Si", 0.3333, 0.1667, 0.3881], ["Si", 0.5, 0.5, 0.3881], ["Si", 0.6667, 0.8333, 0.3881], ["Si", 0.5, 1.0, 0.3881], ["Si", 0.6667, 0.3333, 0.3881], ["Si", 0.8333, 0.6667, 0.3881], ["Si", 0.8333, 0.1667, 0.3881], ["C", 0.1667, 0.6667, 0.374], ["C", 0.3333, 0.0, 0.374], ["C", 0.1667, 0.1667, 0.374], ["C", 0.3333, 0.5, 0.374], ["C", 0.5, 0.8333, 0.374], ["C", 0.5, 0.3333, 0.374], ["C", 0.6667, 0.6667, 0.374], ["C", 0.8333, 0.0, 0.374], ["C", 0.6667, 0.1667, 0.374], ["C", 0.8333, 0.5, 0.374], ["C", 0.0, 0.8333, 0.374], ["C", 0.0, 0.3333, 0.374], ["H", 0.1667, 0.6667, 0.35], ["H", 0.3333, 0.0, 0.35], ["H", 0.1667, 0.1667, 0.35], ["H", 0.3333, 0.5, 0.35], ["H", 0.5, 0.8333, 0.35], ["H", 0.5, 0.3333, 0.35], ["H", 0.6667, 0.6667, 0.35], ["H", 0.8333, 0.0, 0.35], ["H", 0.6667, 0.1667, 0.35], ["H", 0.8333, 0.5, 0.35], ["H", 0.0, 0.8333, 0.35], ["H", 0.0, 0.3333, 0.35], ["Si", 0.0004, 0.5102, 0.9968], ["Si", 0.1748, 0.8382, 0.9999], ["Si", 0.0002, 0.003, 0.9979], ["Si", 0.1649, 0.3336, 0.0002], ["Si", 0.3344, 0.6684, 0.0004], ["Si", 0.3316, 0.1691, 0.0006], ["Si", 0.497, 0.5051, 0.9974], ["Si", 0.673, 0.8363, 0.9969], ["Si", 0.5028, 0.0074, 0.0007], ["Si", 0.6719, 0.338, 0.9983], ["Si", 0.8361, 0.6704, 0.9999], ["Si", 0.8303, 0.1696, 0.9981], ["C", 0.1668, 0.6682, 0.0142], ["C", 0.3347, 0.0038, 0.0153], ["C", 0.1634, 0.1668, 0.0144], ["C", 0.3301, 0.5001, 0.0148], ["C", 0.5033, 0.8359, 0.0125], ["C", 0.5005, 0.3367, 0.0125], ["C", 0.6659, 0.6667, 0.0133], ["C", 0.8339, 0.0023, 0.0132], ["C", 0.6668, 0.17, 0.0153], ["C", 0.8338, 0.5031, 0.014], ["C", 0.0034, 0.8373, 0.0132], ["C", 0.9977, 0.3379, 0.0121], ["Si", 0.1666, 0.6667, 0.0561], ["Si", 0.334, 0.001, 0.0566], ["Si", 0.1658, 0.1664, 0.0562], ["Si", 0.3334, 0.5002, 0.0563], ["Si", 0.5017, 0.8344, 0.0555], ["Si", 0.5012, 0.3348, 0.0554], ["Si", 0.6665, 0.6669, 0.0555], ["Si", 0.8339, 0.0009, 0.0555], ["Si", 0.6675, 0.168, 0.0564], ["Si", 0.834, 0.5008, 0.0559], ["Si", 0.0014, 0.8349, 0.0557], ["Si", 0.9998, 0.335, 0.0552], ["C", 0.1667, 0.5, 0.0703], ["C", 0.3333, 0.8333, 0.0703], ["C", 0.1667, 1.0, 0.0703], ["C", 0.3333, 0.3333, 0.0703], ["C", 0.5, 0.6667, 0.0703], ["C", 0.5, 0.1667, 0.0703], ["C", 0.6667, 0.5, 0.0703], ["C", 0.8333, 0.8333, 0.0703], ["C", 0.6667, 1.0, 0.0703], ["C", 0.8333, 0.3333, 0.0703], ["C", 0.0, 0.6667, 0.0703], ["C", 0.0, 0.1667, 0.0703], ["Si", 0.1667, 0.5, 0.1128], ["Si", 0.3333, 0.8333, 0.1128], ["Si", 0.1667, 1.0, 0.1128], ["Si", 0.3333, 0.3333, 0.1128], ["Si", 0.5, 0.6667, 0.1128], ["Si", 0.5, 0.1667, 0.1128], ["Si", 0.6667, 0.5, 0.1128], ["Si", 0.8333, 0.8333, 0.1128], ["Si", 0.6667, 1.0, 0.1128], ["Si", 0.8333, 0.3333, 0.1128], ["Si", 0.0, 0.6667, 0.1128], ["Si", 0.0, 0.1667, 0.1128], ["C", 0.1667, 0.6667, 0.1269], ["C", 0.3333, 0.0, 0.1269], ["C", 0.1667, 0.1667, 0.1269], ["C", 0.3333, 0.5, 0.1269], ["C", 0.5, 0.8333, 0.1269], ["C", 0.5, 0.3333, 0.1269], ["C", 0.6667, 0.6667, 0.1269], ["C", 0.8333, 0.0, 0.1269], ["C", 0.6667, 0.1667, 0.1269], ["C", 0.8333, 0.5, 0.1269], ["C", 0.0, 0.8333, 0.1269], ["C", 0.0, 0.3333, 0.1269], ["Si", 0.1667, 0.6667, 0.1691], ["Si", 0.3333, 0.0, 0.1691], ["Si", 0.1667, 0.1667, 0.1691], ["Si", 0.3333, 0.5, 0.1691], ["Si", 0.5, 0.8333, 0.1691], ["Si", 0.5, 0.3333, 0.1691], ["Si", 0.6667, 0.6667, 0.1691], ["Si", 0.8333, 0.0, 0.1691], ["Si", 0.6667, 0.1667, 0.1691], ["Si", 0.8333, 0.5, 0.1691], ["Si", 0.0, 0.8333, 0.1691], ["Si", 0.0, 0.3333, 0.1691], ["C", 1.0, 0.5, 0.1831], ["C", 0.1667, 0.8333, 0.1831], ["C", 0.0, 0.0, 0.1831], ["C", 0.1667, 0.3333, 0.1831], ["C", 0.3333, 0.6667, 0.1831], ["C", 0.3333, 0.1667, 0.1831], ["C", 0.5, 0.5, 0.1831], ["C", 0.6667, 0.8333, 0.1831], ["C", 0.5, 1.0, 0.1831], ["C", 0.6667, 0.3333, 0.1831], ["C", 0.8333, 0.6667, 0.1831], ["C", 0.8333, 0.1667, 0.1831], ["Si", 1.0, 0.5, 0.2255], ["Si", 0.1667, 0.8333, 0.2255], ["Si", 0.0, 0.0, 0.2255], ["Si", 0.1667, 0.3333, 0.2255], ["Si", 0.3333, 0.6667, 0.2255], ["Si", 0.3333, 0.1667, 0.2255], ["Si", 0.5, 0.5, 0.2255], ["Si", 0.6667, 0.8333, 0.2255], ["Si", 0.5, 1.0, 0.2255], ["Si", 0.6667, 0.3333, 0.2255], ["Si", 0.8333, 0.6667, 0.2255], ["Si", 0.8333, 0.1667, 0.2255], ["C", 0.1667, 0.6667, 0.2396], ["C", 0.3333, 0.0, 0.2396], ["C", 0.1667, 0.1667, 0.2396], ["C", 0.3333, 0.5, 0.2396], ["C", 0.5, 0.8333, 0.2396], ["C", 0.5, 0.3333, 0.2396], ["C", 0.6667, 0.6667, 0.2396], ["C", 0.8333, 0.0, 0.2396], ["C", 0.6667, 0.1667, 0.2396], ["C", 0.8333, 0.5, 0.2396], ["C", 0.0, 0.8333, 0.2396], ["C", 0.0, 0.3333, 0.2396], ["H", 0.1667, 0.6667, 0.2636], ["H", 0.3333, 0.0, 0.2636], ["H", 0.1667, 0.1667, 0.2636], ["H", 0.3333, 0.5, 0.2636], ["H", 0.5, 0.8333, 0.2636], ["H", 0.5, 0.3333, 0.2636], ["H", 0.6667, 0.6667, 0.2636], ["H", 0.8333, 0.0, 0.2636], ["H", 0.6667, 0.1667, 0.2636], ["H", 0.8333, 0.5, 0.2636], ["H", 0.0, 0.8333, 0.2636], ["H", 0.0, 0.3333, 0.2636], ["Al", 0.3084, 0.4782, 0.9418], ["Al", 0.4586, 0.6509, 0.784], ["O", 0.176, 0.7446, 0.8311], ["O", 0.4744, 0.4563, 0.6511], ["O", 0.0891, 0.6983, 0.9117], ["O", 0.5102, 0.2529, 0.7006], ["O", 0.8615, 0.0036, 0.7472], ["Sn", 0.2251, 0.8379, 0.732], ["O", 0.503, 0.0305, 0.9647], ["O", 0.5034, 0.6403, 0.7012], ["Al", 0.7195, 0.6533, 0.825], ["Al", 0.8346, 0.8397, 0.9381], ["O", 0.6064, 0.2711, 0.8615], ["O", 0.5093, 0.1659, 0.9207], ["O", 0.769, 0.7217, 0.7472], ["O", 0.3446, 0.2532, 0.7847], ["O", 0.6948, 0.9689, 0.8071], ["O", 0.3243, 0.6551, 0.964], ["O", 0.6615, 0.336, 0.6511], ["Al", 0.1626, 0.1631, 0.9378], ["O", 0.8766, 0.4983, 0.7572], ["Al", 0.1832, 0.8915, 0.8955], ["O", 0.0405, 0.1822, 0.9073], ["O", 0.3137, 0.9979, 0.8657], ["O", 0.0177, 0.3549, 0.7463], ["O", 0.8211, 0.9141, 0.9001], ["Al", 0.9513, 0.3371, 0.8337], ["O", 0.297, 0.2887, 0.7022], ["O", 0.1092, 0.4576, 0.8083], ["Al", 0.1811, 0.9039, 0.8381], ["Al", 0.967, 0.9291, 0.7351], ["O", 0.8584, 0.6719, 0.6491], ["O", 0.0291, 0.5015, 0.6504], ["O", 0.141, 0.3266, 0.651], ["O", 0.7365, 0.5932, 0.8608], ["O", 0.3082, 0.5065, 0.7629], ["Al", 0.7961, 0.4211, 0.7975], ["O", 0.3396, 0.8871, 0.9158], ["O", 0.3067, 0.3396, 0.9177], ["O", 0.0029, 0.5436, 0.9609], ["Al", 0.0627, 0.5253, 0.8969], ["O", 0.2258, 0.009, 0.8053], ["O", 0.3086, 0.1518, 0.9646], ["O", 0.1825, 0.8175, 0.6499], ["O", 0.3653, 0.0443, 0.751], ["Al", 0.8797, 0.6629, 0.7636], ["O", 0.6636, 0.8425, 0.6507], ["O", 0.5073, 0.4636, 0.742], ["Al", 0.6392, 0.6082, 0.7209], ["O", 0.5541, 0.5706, 0.8017], ["O", 0.6662, 0.9236, 0.7004], ["O", 0.8942, 0.1584, 0.8532], ["Al", 0.3295, 0.9703, 0.6689], ["O", 0.345, 0.6778, 0.6515], ["O", 0.9706, 0.9981, 0.6495], ["Sn", 0.3201, 0.4738, 0.7174], ["O", 0.1696, 0.3226, 0.9637], ["Al", 0.9072, 0.6029, 0.9331], ["Al", 0.9026, 0.7041, 0.6855], ["Al", 0.5156, 0.8954, 0.8241], ["O", 0.1956, 0.0291, 0.9188], ["O", 0.1562, 0.4966, 0.6987], ["Al", 0.2387, 0.7214, 0.9377], ["O", 0.8706, 0.4639, 0.9015], ["O", 0.7402, 0.5461, 0.7002], ["O", 0.4856, 0.9822, 0.6512], ["Al", 0.8412, 0.9879, 0.6764], ["O", 0.9457, 0.1623, 0.698], ["O", 0.5321, 0.7904, 0.7592], ["Al", 0.3134, 0.1477, 0.7244], ["Sn", 0.2138, 0.2788, 0.8773], ["O", 0.6027, 0.3167, 0.7883], ["O", 0.1036, 0.4744, 0.8621], ["O", 0.847, 0.6804, 0.9637], ["O", 0.7067, 0.1079, 0.7485], ["O", 0.3947, 0.7019, 0.8164], ["Al", 0.1786, 0.6517, 0.6728], ["Al", 0.1376, 0.4869, 0.7707], ["O", 0.7223, 0.1309, 0.9066], ["Al", 0.699, 0.3622, 0.6896], ["Al", 0.5102, 0.4113, 0.7792], ["Al", 0.2083, 0.607, 0.8327], ["O", 0.5415, 0.9302, 0.8612], ["O", 0.4694, 0.5114, 0.9624], ["Al", 0.5117, 0.8004, 0.6772], ["O", 0.8644, 0.4441, 0.8369], ["O", 0.6902, 0.3353, 0.9627], ["Al", 0.9888, 0.3152, 0.6721], ["O", 0.8394, 0.1717, 0.6499], ["O", 0.1405, 0.0931, 0.7456], ["Al", 0.1586, 0.1124, 0.7859], ["O", 0.803, 0.8344, 0.839], ["O", 0.2415, 0.9903, 0.7008], ["O", 0.8194, 0.6093, 0.8002], ["O", 0.2142, 0.5501, 0.918], ["Al", 0.8936, 0.1788, 0.7344], ["O", 0.8326, 0.2694, 0.7998], ["O", 0.0131, 0.0959, 0.8046], ["Al", 0.6645, 0.1758, 0.942], ["Al", 0.8587, 0.0138, 0.826], ["Al", 0.6854, 0.1103, 0.7875], ["Al", 0.3513, 0.0327, 0.9413], ["Al", 0.4206, 0.3013, 0.6723], ["O", 0.2091, 0.8453, 0.964], ["Al", 0.7575, 0.4375, 0.8683], ["O", 0.0439, 0.8604, 0.8665], ["O", 0.0435, 0.6683, 0.7004], ["O", 0.805, 0.1624, 0.9629], ["Al", 0.4109, 0.1199, 0.7893], ["Sn", 0.5243, 0.083, 0.8819], ["O", 0.9981, 0.003, 0.9604], ["Al", 0.9914, 0.4978, 0.7251], ["O", 0.6966, 0.8335, 0.9614], ["O", 0.8617, 0.3627, 0.6993], ["O", 0.0391, 0.8189, 0.751], ["O", 0.3378, 0.1395, 0.65], ["Al", 0.6713, 0.9252, 0.7397], ["O", 0.3379, 0.8109, 0.696], ["O", 0.9017, 0.8621, 0.6985], ["O", 0.5042, 0.0326, 0.8022], ["Al", 0.8549, 0.7871, 0.8768], ["O", 0.1583, 0.6407, 0.7505], ["O", 0.8539, 0.7157, 0.9131], ["Al", 0.8573, 0.0942, 0.894]]}, "definitions": "The barrier for holes is the channel's valence edge less the insulator's, and that for electrons is the insulator's conduction edge less the channel's. By our own rule, the glass's valence edge passes over one filled level for every 20 anions, which in oxides usually puts it 0.2 to 0.7 eV under the highest, and with nitrogen can put it further. Its conduction edge passes over up to as many empty levels that are spread over fewer than ten atoms.", "notes_on_the_results": {"why_null": "Most of this design's stacks have no gap, so charge can cross their interfaces and pin the line-up. The mean barriers are left null, as are those of each stack with no gap."}, "run_times": ["r²SCAN and HSE06 on the channel's crystal (8 atoms): 8 s on 16 vCPUs (Intel Xeon).", "melt, quench and vibrations of the glass with PET-MAD, 6 runs (125 atoms): 1,728 to 5,541 s each on 4 vCPUs (AMD EPYC, Intel Xeon).", "r²SCAN relaxation of the glass in the DFT code, 6 runs (125 atoms): 141 to 239 s each on 16 vCPUs (AMD EPYC).", "levels of the glass in the DFT code, once with HSE06 and twice with dielectric-dependent PBE0, 6 runs (125 atoms): 172 to 336 s each on 16 vCPUs (AMD EPYC, Intel Xeon).", "melt and quench of the insulator on the channel with PET-MAD, 10 runs (292 atoms): 1,385 to 2,320 s each on 16 vCPUs (AMD EPYC).", "r²SCAN relaxation of the stack in the DFT code, 10 runs (388 atoms): 195 to 873 s each on 16 vCPUs (AMD EPYC, Intel Xeon)."]}